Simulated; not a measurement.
{"formula": "SrCrTeO6", "space_group": "P-31c", "property": "dielectric response", "method": {"name": "r²SCAN finite displacements for the vibrations and the Born charges, by forces and Berry phases, and HSE06 perturbation theory for the electronic permittivity, at 0 K, in its magnetic order and averaged over that order's domains", "program": "dft", "known_error": "In our tests of this method on magnetic insulators in which HSE06 gave a value, most of them with a U, the electronic permittivity was typically 5% from the measured one (12 crystals, whose mean errors reached 10%), and the static one typically 7% (15, many measured at room temperature, whose mean errors reached 21%)."}, "notes": ["Perturbation theory here doesn't take r²SCAN with spin, so the electronic permittivity is HSE06's, on the same structure.", "The indices and the reflectance, at normal incidence, hold well below the gap and above the vibrations, and the polarisability is by Clausius and Mossotti's relation. A single permittivity is a mean over directions, and the single index and the reflectance follow from the mean electronic permittivity. The principal indices are listed lowest first, and the birefringence is their spread.", "Tensors have x along a and y in the plane of a and b, and a Born tensor is that of the atom at its site's listed position, with a row for each direction of the field.", "The listed frequencies are harmonic, at Γ and transverse, with each degenerate set given once. Stability away from Γ wasn't calculated.", "The values leave out spin–orbit coupling.", "The remaining notes are on the crystal's structure and ground state.", "r²SCAN can choose the wrong magnetic order, or give one to a crystal that really has none."], "caution": "Some of these results are doubtful; see the notes after them.", "values": {"static_permittivity": 11.0, "electronic_permittivity": 3.74, "ionic_permittivity": 7.21, "refractive_index": 1.93, "principal_refractive_indices": [1.722, 2.033, 2.033], "birefringence": 0.31, "reflectance_below_the_gap": 0.101, "electronic_polarisability_Å3_per_formula_unit": 14.0, "static_permittivity_tensor": [[12.9, 0, 0], [0, 12.9, 0], [0, 0, 7.04]], "electronic_permittivity_tensor": [[4.13, 0, 0], [0, 4.13, 0], [0, 0, 2.97]], "born_charges_e": [{"site": "Sr", "mean": 2.76, "tensor": [[2.46, 0.07, 0], [-0.07, 2.46, 0], [0, 0, 3.37]]}, {"site": "Cr", "mean": 3.87, "tensor": [[4.65, 0, 0], [0, 4.65, 0], [0, 0, 2.31]]}, {"site": "Te", "mean": 4.85, "tensor": [[6.07, 0, 0], [0, 6.07, 0], [0, 0, 2.42]]}, {"site": "O", "mean": -1.91, "tensor": [[-2.76, -0.53, 0.53], [-0.33, -1.63, -0.18], [0.38, -0.31, -1.35]]}], "infrared_active_frequencies_cm-1": [106, 125, 144, 194, 207, 271, 321, 376, 445, 505, 579, 580, 642, 687], "permittivity_that_each_adds": [0.0, 1.46, 0.98, 0.0, 0.36, 0.09, 1.56, 0.09, 1.45, 0.76, 0.12, 0.04, 0.24, 0.06], "other_optical_frequencies_cm-1": [68, 104, 187, 193, 222, 274, 285, 298, 328, 377, 454, 509, 582, 587, 641, 643, 693, 694, 695, 723], "highest_polar_longitudinal_frequency_cm-1": 727}, "structure": {"cell": {"a": 5.118, "c": 10.789}, "sites": [["Sr", "2b", 0, 0, 0], ["Cr", "2c", "1/3", "2/3", 0.25], ["Te", "2d", "2/3", "1/3", 0.25], ["O", "12i", -0.0021, 0.3826, 0.6499]], "relaxed_in": "r²SCAN", "starting_structure": "a calculated one from the Alexandria database"}, "ground_state": {"method": "r²SCAN", "program": "dft", "energy_above_hull_meV_per_atom": 13, "magnetic_order": "antiferromagnetic"}, "notes_on_the_results": {"notes": ["Of the 7.21 that the ions add to the mean permittivity, 1.56 comes from the vibration at 321 cm⁻¹ (kinetic energy 80% O and 19% Te), 1.46 from that at 125 cm⁻¹ (75% Sr and 11% Te) and 1.45 from that at 445 cm⁻¹ (92% O). The polar vibrations' mean frequency, weighted by what each adds and taken over inverse squares, is 201 cm⁻¹.", "The lowest optical vibration's kinetic energy is 47% Te, 34% O and 19% Cr, and the highest one's 70% O, 18% Cr and 12% Te.", "Where the gap without exact exchange is narrow or closed, as it is here, HSE06's electronic permittivity can be far off.", "Whether it has a gap depends on its magnetic state, since it is a metal in at least one other that was tried.", "The structure's symmetry forbids piezoelectricity.", "For comparison, the crystal was relaxed again and calculated wholly in PBEsol, with a U of 2.8 eV on Cr. Its volume there is 0.4% smaller. Its gap on the k-mesh is then 1.10 eV. That gives a mean electronic permittivity of 4.48 and a static one of 12.2, with the lowest vibration at 67 cm⁻¹. That relaxation, and any run in PBEsol with phonons or Berry phases, count in this record's times, but not in its values.", "The remaining notes are on the crystal's structure and ground state.", "In its magnetic order, a distortion strains the crystal by up to 1.8% and shifts atoms by up to 0.07 Å, which is averaged out in the structure that is given.", "Without a U, the gap in r²SCAN of a compound with moments on an open d shell can be several times too narrow."]}, "run_times": {"this_property": ["r²SCAN finite-difference Γ-point phonons with their ground state (36 atoms, 54 k-points, spin-polarised): 41 min on 16 vCPUs (AMD EPYC).", "r²SCAN single point with Berry-phase polarisation, 55 runs (36 atoms, 160 k-points, spin-polarised): 88 s to 5.7 min each on 16 vCPUs, summing to 3.3 h.", "HSE06 single point (36 atoms, 20 k-points, spin-polarised): 76 s on 16 vCPUs (AMD EPYC).", "HSE06 DFPT permittivity and Born charges with their ground state (36 atoms, 20 k-points, further k-points of its own for the field's response, spin-polarised): 35 min on 32 vCPUs (Intel Xeon).", "PBEsol+U single point, 3 runs (36 atoms, spin-polarised): from 13 s (24 k-points) to 30 s (90 k-points) on 16 vCPUs (AMD EPYC), summing to 57 s.", "PBEsol+U search for the lowest filling of the orbitals (36 atoms, 8 k-points, spin-polarised, light settings): 2.9 min on 4 vCPUs (AMD EPYC).", "PBEsol+U relaxation (36 atoms, 24 k-points, spin-polarised, 9 steps): 35 s on 16 vCPUs (AMD EPYC).", "PBEsol+U single point with band energies, 2 runs (36 atoms, 90 k-points, spin-polarised): 54 s (bands at 91 k-points) and 54 s (bands at 66 k-points) on 16 vCPUs (AMD EPYC).", "PBEsol+U DFPT Γ-point phonons, permittivity and Born charges with their ground state (36 atoms, 54 k-points, further k-points of its own for the field's response, spin-polarised): 12 min on 16 vCPUs (Intel Xeon).", "Together these used 87 vCPU-hours."]}}